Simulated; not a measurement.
{"formula": "InGa3O6", "space_group": "Cm", "property": "a calculation that gave no result", "of": {"calculation": "a search for hops corrected by DFT", "settings": {"ion": "In", "by": "vacancy", "directions": 1}}, "method": {"name": "a search for hops corrected by DFT, for the crystal as relaxed in r²SCAN", "program": "UPET 0.3.1, and the DFT code"}, "notes": ["The remaining notes are on the crystal's structure and ground state.", "The gap of an oxide of Zn, Cd, In or tetravalent Sn in r²SCAN is often half the real one."], "caution": "The crystal's structure or ground state is in some doubt; see the notes after the results.", "structure": {"cell": {"a": 11.506, "b": 3.174, "c": 6.763, "beta": 109.02}, "sites": [["In", "2a", 0, 0, 0], ["Ga", "2a", 0.2506, 0, 0.656], ["Ga", "2a", 0.4943, 0, 0.5226], ["Ga", "2a", 0.7876, 0, 0.2452], ["O", "2a", 0.3602, 0, 0.9164], ["O", "2a", 0.3065, 0, 0.4133], ["O", "2a", 0.6669, 0, 0.5822], ["O", "2a", 0.6329, 0, 0.074], ["O", "2a", 0.9572, 0, 0.291], ["O", "2a", 0.9924, 0, 0.6826]], "relaxed_in": "r²SCAN", "starting_structure": "a calculated one from the Alexandria database"}, "ground_state": {"method": "r²SCAN", "program": "dft", "energy_above_hull_meV_per_atom": 96, "magnetic_order": "none"}, "notes_on_the_results": {"notes": ["No barrier is given for In by vacancies, since DFT didn't settle the vacancy in 10 steps from the learned potential's structure. The search ran in the learned potential PET-MAD, in a supercell of 60 atoms that repeats every 8.7 Å, with the crystal's lattice held. The vacancy is made by removing In³⁺, against a uniform background charge. A real vacancy may take a lower charge than that. As the potential relaxes it in this supercell, without DFT, the vacancy is on a single site (2 atoms of Ga and O have moved up to 1.8 Å). Energies are counted from the vacancy's lowest form, and the potential's values, in the same supercell, are in brackets. Those values and all of the potential's other figures below come from structures that the potential relaxed and DFT didn't. The hop calculated in r²SCAN is one of 3.17 Å along b, with its saddle at −0.42 eV (1.55). DFT's steps broke off before they had settled the lowest vacancy and the saddle at −0.42 eV, so each of those energies is only the last step's, and is no result. The potential's own energies, on structures that it relaxed and DFT didn't, give 1.55 eV in this supercell. Taken as they stand, DFT's give a path along b at 0.42 eV above the saddle that has sunk lowest. That figure comes from a run that broke down, so it is no result. The potential's own figures are also in doubt, since the top of a hop that may decide the barrier changes from 1.55 to 0.00 eV between supercells of 60 and 300 atoms. Within one search, any second potential only recalculates the energies, with no atom moved, and its figures aren't given here.", "The remaining notes are on the crystal's structure and ground state.", "The crystal's relaxation moved far from the starting structure."]}, "run_times": {"this_calculation": ["The learned potential PET-MAD, relaxations and nudged elastic bands for a vacancy's hops, then single points of the smaller cell in PET-OMat (59 atoms, at least 1 path, minima and saddles relaxed again with 299 atoms): 30 min on 16 vCPUs (AMD EPYC).", "The learned potential PET-MAD, finite-difference Hessian to precondition DFT's steps, 2 runs (59 atoms): 50 to 51 s each on 4 vCPUs (AMD EPYC).", "r²SCAN single point, 22 runs (59 atoms, 1 k-point, charged cell): 11 to 14 s each on 4 vCPUs (AMD EPYC), summing to 4.7 min.", "Together these used 8.3 vCPU-hours."]}}